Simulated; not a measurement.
{"formula": "ScHf2NbCo8", "space_group": "R3m", "property": "a calculation that gave no result", "of": {"calculation": "magnetocrystalline anisotropy", "settings": {"functional": "r2SCAN", "self-consistent": false}}, "method": {"name": "magnetocrystalline anisotropy, for the crystal as relaxed in r²SCAN", "program": "dft"}, "notes": ["The remaining notes are on the crystal's structure and ground state.", "r²SCAN puts the magnetic metals Cr, Fe and Co too low in energy beside many of their compounds, so one that has been made can seem unstable, most of all where that element is among its competing phases.", "r²SCAN can give a metal moments that are too large, or that the real one lacks, and can choose the wrong order."], "structure": {"cell": {"a": 4.849, "c": 23.739}, "sites": [["Sc", "3a", 0, 0, 0], ["Hf", "3a", 0, 0, 0.375], ["Hf", "3a", 0, 0, 0.5018], ["Nb", "3a", 0, 0, 0.876], ["Co", "3a", 0, 0, 0.1885], ["Co", "3a", 0, 0, 0.6885], ["Co", "9b", 0.1663, 0.8337, 0.7726], ["Co", "9b", 0.1674, 0.8326, 0.2709]], "relaxed_in": "r²SCAN", "starting_structure": "a calculated one, made by putting other elements into a structure from the Materials Project or the Crystallography Open Database and relaxing it with the learned potential PET-OMat"}, "ground_state": {"method": "r²SCAN", "program": "dft", "energy_above_hull_meV_per_atom": 43, "magnetic_order": "ferromagnetic"}, "notes_on_the_results": {"notes": ["The anisotropy is not settled, since the spins' response to spin–orbit coupling comes out unstable. An unstable response may be the method's fault, or the calculated collinear order may be no minimum."]}, "run_times": {"this_calculation": ["r²SCAN single point with force-theorem magnetic anisotropy (12 atoms, 256 k-points, spin-polarised): 3.3 min on 16 vCPUs (Intel Xeon).", "pymatgen, Ewald sums of magnetic dipoles: 2 s on 4 vCPUs (Intel Xeon).", "r²SCAN single point with force-theorem magnetic anisotropy, stopped by an error, 2 runs (12 atoms, 256 k-points, 2,048-point k-mesh for the non-self-consistent bands, spin-polarised): 7.0 to 11 min each on 16 vCPUs (Intel Xeon).", "r²SCAN single point with force-theorem magnetic anisotropy, stopped by an error (12 atoms, 256 k-points, 2,048-point k-mesh for the non-self-consistent bands, spin-polarised): 4.1 min on 32 vCPUs (AMD EPYC).", "Together these used 7.8 vCPU-hours."]}}